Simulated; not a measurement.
{"series": "Al(N(CH3)2)F2* → AlF2* + N(CH3)2*, on the clean faces of conductors", "what_changes": "the face", "about": "These values are gathered from the members' own records, and the series may have further members that aren't given here. A pair of members is compared in the methods that have both. The methods disagree on it if two put it in opposite orders, each by more than any stated margin, and it's otherwise too close to tell if one is within that margin. Signs are counted likewise. A percentage is null where the mean size is within the margin. Agreement between methods doesn't show that they're right.", "quantities": [{"quantity": "the reaction's energy, in eV", "methods_and_checks": ["Plane-wave PAW DFT. rev-vdW-DF2 made the structures and vibrations, from starts that learned potentials proposed, and r²SCAN+rVV10, optB88-vdW and RPBE are single points on those structures. optB88-vdW is close kin to rev-vdW-DF2, so their agreement shows little, and RPBE has no dispersion, so it binds large fragments too weakly. A star marks what is adsorbed. Each fragment is alone in its cell on a clean face, where a film that grows is crowded and rough. Energies are electronic, with no zero-point energy unless they say so. Against 9 binding energies of H, O and small molecules on Ru, Rh and Ir, derived from measurements, the mean absolute error was 0.33 eV (29% of the mean size) in rev-vdW-DF2, 0.49 (43%) in r²SCAN+rVV10, 0.33 (29%) in optB88-vdW and 0.29 (25%) in RPBE. In rev-vdW-DF2, all of them were too strong. RPBE's error is mostly that of NH₃ and two alkanes, which it binds too weakly or not at all. In rev-vdW-DF2, 7 differences between them of over 0.2 eV (0.61 on average) were 25% off, and 100% had the right sign. So rev-vdW-DF2 missed our pass mark (0.2 eV and 25%, with differences under 50% off and 85% right in sign). Trends between faces are barely tested. No measured case had a halogen, a precursor or a large ligand, or was on Mo or a compound. In all 26 whole reactions that were checked against tabulated enthalpies (of metal halides, carbonyls and RuO₄), all four methods put the way from the gaseous precursor to the film too far uphill, by a mean 1.6 to 1.9 eV a molecule (47% to 57% of the mean size). Their spread doesn't show this error, and how it's shared among the steps is unknown."], "members": [{"member": "Al₃Ta(110)", "rev-vdW-DF2": 0.73, "r²SCAN+rVV10": 0.83, "optB88-vdW": 0.77, "RPBE": 0.65}, {"member": "Al₃Ti(110)", "rev-vdW-DF2": 0.4, "r²SCAN+rVV10": 0.45, "optB88-vdW": 0.43, "RPBE": 0.35}, {"member": "CoAl(110)", "rev-vdW-DF2": 0.24, "r²SCAN+rVV10": 0.14, "optB88-vdW": 0.36, "RPBE": 0.38}, {"member": "D0₂₃-ZrAl₃(110)", "rev-vdW-DF2": 0.08, "r²SCAN+rVV10": 0.14, "optB88-vdW": 0.14, "RPBE": 0.0}, {"member": "IrAl(110)", "rev-vdW-DF2": 0.37, "r²SCAN+rVV10": 0.32, "optB88-vdW": 0.5, "RPBE": 0.44}, {"member": "NiAl(100)", "rev-vdW-DF2": 0.28, "r²SCAN+rVV10": 0.32, "optB88-vdW": 0.33, "RPBE": 0.18}, {"member": "NiAl(110)", "rev-vdW-DF2": 0.83, "r²SCAN+rVV10": 0.91, "optB88-vdW": 0.87, "RPBE": 0.81}, {"member": "Ni₂Al₃(10-11)", "rev-vdW-DF2": 0.4, "r²SCAN+rVV10": 0.51, "optB88-vdW": 0.45, "RPBE": 0.24}, {"member": "RhAl(110)", "rev-vdW-DF2": 0.41, "r²SCAN+rVV10": 0.42, "optB88-vdW": 0.52, "RPBE": 0.46}, {"member": "RuAl(100)", "rev-vdW-DF2": 1.03, "r²SCAN+rVV10": 1.45, "optB88-vdW": 1.02, "RPBE": 1.0}, {"member": "RuAl(110)", "rev-vdW-DF2": 0.46, "r²SCAN+rVV10": 0.53, "optB88-vdW": 0.53, "RPBE": 0.55}, {"member": "γ-TiAl(110)", "rev-vdW-DF2": 0.49, "r²SCAN+rVV10": 0.58, "optB88-vdW": 0.52, "RPBE": 0.5}], "agreement": {"margin": 0.05, "all methods but RPBE": {"on_each_member's_sign": {"agree": 12, "disagree": 0}, "on_each_pair's_order": {"agree": 51, "disagree": 2, "too_close_to_tell": 13}}, "all methods": {"on_each_member's_sign": {"agree": 11, "disagree": 0, "too_close_to_tell": 1}, "on_each_pair's_order": {"agree": 49, "disagree": 6, "too_close_to_tell": 11}}, "r²SCAN+rVV10 against rev-vdW-DF2": {"on_each_member's_sign": {"agree": 12, "disagree": 0}, "on_each_pair's_order": {"agree": 54, "disagree": 0, "too_close_to_tell": 12}, "mean_difference": 0.0733, "mean_absolute_difference_as_percent_of_the_mean_size": 20.6, "mean_absolute_difference_in_changes_between_members_as_percent_of_their_mean_size": 41.3}, "optB88-vdW against rev-vdW-DF2": {"on_each_member's_sign": {"agree": 12, "disagree": 0}, "on_each_pair's_order": {"agree": 54, "disagree": 0, "too_close_to_tell": 12}, "mean_difference": 0.06, "mean_absolute_difference_as_percent_of_the_mean_size": 12.9, "mean_absolute_difference_in_changes_between_members_as_percent_of_their_mean_size": 15.8}, "RPBE against rev-vdW-DF2": {"on_each_member's_sign": {"agree": 11, "disagree": 0, "too_close_to_tell": 1}, "on_each_pair's_order": {"agree": 54, "disagree": 1, "too_close_to_tell": 11}, "mean_difference": -0.0133, "mean_absolute_difference_as_percent_of_the_mean_size": 15.4, "mean_absolute_difference_in_changes_between_members_as_percent_of_their_mean_size": 35.0}}}, {"quantity": "the barrier, as the rise from the reactants to the highest of them, the top and the products, in eV", "methods_and_checks": ["Plane-wave PAW DFT. rev-vdW-DF2 made the structures and vibrations, from starts that learned potentials proposed, and r²SCAN+rVV10, optB88-vdW and RPBE are single points on those structures. optB88-vdW is close kin to rev-vdW-DF2, so their agreement shows little, and RPBE has no dispersion, so it binds large fragments too weakly. A star marks what is adsorbed. Each fragment is alone in its cell on a clean face, where a film that grows is crowded and rough. Energies are electronic, with no zero-point energy unless they say so. Against 15 barriers of small molecules on Ru, Rh, Ir and NiAl, derived from measurements (three are those of functionals that match molecular beams, one of them RPBE), the mean absolute error was 0.41 eV (46% of the mean size) in rev-vdW-DF2, 0.50 (55%) in r²SCAN+rVV10, 0.35 (39%) in optB88-vdW and 0.16 (18%) in RPBE. On average rev-vdW-DF2 put the 7 from the gas 0.56 eV (77%) too low, the 5 splittings on the surface 0.29 eV (31%) too low and the 3 recombinations 0.28 eV (22%) too high. In rev-vdW-DF2, 29 differences between them of over 0.2 eV (0.87 on average) were 58% off, and 86% had the right sign. So rev-vdW-DF2 missed our pass mark (0.2 eV and 25%, with differences under 50% off and 85% right in sign). RPBE met it. Trends between faces are barely tested. No measured case had a halogen, a precursor or a large ligand, or was on Mo or a silicide. In all 26 whole reactions that were checked against tabulated enthalpies (of metal halides, carbonyls and RuO₄), all four methods put the way from the gaseous precursor to the film too far uphill, by a mean 1.6 to 1.9 eV a molecule (47% to 57% of the mean size). Their spread doesn't show this error, and how it's shared among the steps is unknown."], "members": [{"member": "Al₃Ta(110)", "rev-vdW-DF2": 1.09, "r²SCAN+rVV10": 1.18, "optB88-vdW": 1.12, "RPBE": 1.06}, {"member": "Al₃Ti(110)", "rev-vdW-DF2": 0.96, "r²SCAN+rVV10": 1.04, "optB88-vdW": 0.98, "RPBE": 0.92}, {"member": "CoAl(110)", "rev-vdW-DF2": 0.67, "r²SCAN+rVV10": 0.54, "optB88-vdW": 0.73, "RPBE": 0.82}, {"member": "D0₂₃-ZrAl₃(110)", "rev-vdW-DF2": 0.84, "r²SCAN+rVV10": 0.93, "optB88-vdW": 0.87, "RPBE": 0.73}, {"member": "IrAl(110)", "rev-vdW-DF2": 0.93, "r²SCAN+rVV10": 0.91, "optB88-vdW": 1.0, "RPBE": 1.02}, {"member": "NiAl(100)", "rev-vdW-DF2": 0.86, "r²SCAN+rVV10": 1.0, "optB88-vdW": 0.86, "RPBE": 0.78}, {"member": "NiAl(110)", "rev-vdW-DF2": 0.97, "r²SCAN+rVV10": 1.11, "optB88-vdW": 0.99, "RPBE": 0.88}, {"member": "Ni₂Al₃(10-11)", "rev-vdW-DF2": 1.07, "r²SCAN+rVV10": 1.08, "optB88-vdW": 1.12, "RPBE": 1.07}, {"member": "RhAl(110)", "rev-vdW-DF2": 0.78, "r²SCAN+rVV10": 0.78, "optB88-vdW": 0.84, "RPBE": 0.86}, {"member": "RuAl(100)", "rev-vdW-DF2": 1.34, "r²SCAN+rVV10": 1.53, "optB88-vdW": 1.33, "RPBE": 1.23}, {"member": "RuAl(110)", "rev-vdW-DF2": 0.58, "r²SCAN+rVV10": 0.53, "optB88-vdW": 0.61, "RPBE": 0.71}, {"member": "γ-TiAl(110)", "rev-vdW-DF2": 0.97, "r²SCAN+rVV10": 1.09, "optB88-vdW": 0.99, "RPBE": 0.94}], "agreement": {"margin": 0.05, "all methods but RPBE": {"on_each_member's_sign": {"agree": 12, "disagree": 0}, "on_each_pair's_order": {"agree": 49, "disagree": 1, "too_close_to_tell": 16}}, "all methods": {"on_each_member's_sign": {"agree": 12, "disagree": 0}, "on_each_pair's_order": {"agree": 42, "disagree": 7, "too_close_to_tell": 17}}, "r²SCAN+rVV10 against rev-vdW-DF2": {"on_each_member's_sign": {"agree": 12, "disagree": 0}, "on_each_pair's_order": {"agree": 51, "disagree": 1, "too_close_to_tell": 14}, "mean_difference": 0.055, "mean_absolute_difference_as_percent_of_the_mean_size": 9.6, "mean_absolute_difference_in_changes_between_members_as_percent_of_their_mean_size": 47.4}, "optB88-vdW against rev-vdW-DF2": {"on_each_member's_sign": {"agree": 12, "disagree": 0}, "on_each_pair's_order": {"agree": 56, "disagree": 0, "too_close_to_tell": 10}, "mean_difference": 0.0317, "mean_absolute_difference_as_percent_of_the_mean_size": 3.6, "mean_absolute_difference_in_changes_between_members_as_percent_of_their_mean_size": 12.4}, "RPBE against rev-vdW-DF2": {"on_each_member's_sign": {"agree": 12, "disagree": 0}, "on_each_pair's_order": {"agree": 49, "disagree": 3, "too_close_to_tell": 14}, "mean_difference": -0.00333, "mean_absolute_difference_as_percent_of_the_mean_size": 8.5, "mean_absolute_difference_in_changes_between_members_as_percent_of_their_mean_size": 47.4}}}]}